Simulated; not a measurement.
{"step": "Ru(EtCp)(dmpd)* → Ru(cyclo[C(CH2CH3)CCHCHCH])(dmpd)* + H*", "covered_by": "NH*, 10 in the cell, or 5.9 a nm²", "abbreviations": {"dmpd": "2,4-dimethylpentadienyl, C7H11", "EtCp": "ethylcyclopentadienyl, C7H9"}, "face": "Ru(10-15)", "about": "Part of a network of reactions for the thermal atomic layer deposition of Ru on itself. The slab was cut from the crystal at rev-vdW-DF2's lattice (a = 2.711, c = 4.276 Å), and is 7.2 Å thick, with its lowest 50% of atoms held. It has narrow (0001) terraces, between steps of both close-packed sorts. In rev-vdW-DF2's tests of this slab with Cl, CO and an adatom, a finer k-mesh than the energies' moved an energy of adsorption by up to 0.01 eV (0.6%), a wider cell (where the site was the same) by 0.01 eV (0.6%), and more held layers by 0.13 eV (7.0%), where the percentages are of those energies' mean size.", "method": "Plane-wave PAW DFT in our DFT code. rev-vdW-DF2 made the structures and vibrations, from starts that learned potentials proposed, and r²SCAN+rVV10, optB88-vdW and RPBE are single points on those structures. optB88-vdW is close kin to rev-vdW-DF2, so their agreement shows little. RPBE has no dispersion, so it binds large fragments too weakly, to the slab and to each other. A star marks what is adsorbed. Energies are electronic, with no zero-point energy unless they say so. PET-MAD ran with D3 dispersion. The slab is Ru100, with its lowest 50 atoms held, in a cell of 1.69 nm² by 25 Å, with a dipole correction. Its k-mesh is 2×2 shifted for structures and 2×2 shifted for energies, which are extrapolated from a Gaussian smearing of 0.2 eV. Each energy had a search for lower electronic states. rev-vdW-DF2's also tested for a magnet, and the other methods have spin only where it found one. In a bond or a structure the slab's atoms are marked (s) and the layer's (l), and z is from the slab's highest atom under the layer alone. Atoms count as bonded within 1.22 times the sum of their covalent radii plus 0.1 Å, and hollows of different stacking aren't told apart. Wavenumbers are with the slab held still, so by the reduced mass the stretch of a bond to one of its atoms is too low, by up to about half where that atom is much the lighter. The layer is held still too, so the stretch of a heavy atom's bond to one of its light atoms can be several times too low. The layer's copies are spectators, and whatever the equation names is added to them. Every structure has that same count, which stay whole on the slab but are arranged anew, and its energy is taken against the layer alone, as its own search arranged it, which needn't be the lowest way. What is added can squeeze the spectators into the rest of a small cell, which can cost more than on a wide face at this coverage. Only a metal atom that is added, bare or in a complex, may bond to spectators, and not if one of its ligands is their like. Any other bond to one counts as another species, and so as another step. Whether such a layer would form, or last at a process's temperature, isn't tested here. Each reactant and product is at its lowest found, in a cell of its own with the whole layer. But Ru(EtCp)(dmpd)* was sought by landing the free molecule, so a lower form may lie behind a barrier. A path may pass through such a form, and the values still count from the given one.", "the_layer_alone_in_rev-vdW-DF2": {"copies_by_their_bonds": {"N to 3 Ru": 8, "N to 4 Ru": 2}}, "search": "The learned potential PET-MAD began 18 scans and 40 guesses with the bonds half made, tried tops in 64 further arrangements of the spectators, and refined the lowest. DFT tried 3 of its lowest paths, and a lower one may exist. Moves between sites, of the spectators too, are taken to be faster than the step.", "known_errors": ["Against 15 barriers of small molecules on Ru, Rh, Ir and NiAl, derived from measurements (three are those of functionals that match molecular beams, one of them RPBE), the mean absolute error was 0.41 eV (46% of the mean size) in rev-vdW-DF2, 0.50 (55%) in r²SCAN+rVV10, 0.35 (39%) in optB88-vdW and 0.16 (18%) in RPBE. On average rev-vdW-DF2 put the 7 from the gas 0.56 eV (77%) too low, the 5 splittings on the surface 0.29 eV (31%) too low and the 3 recombinations 0.28 eV (22%) too high. In rev-vdW-DF2, 29 differences between them of over 0.2 eV (0.87 on average) were 58% off, and 86% had the right sign. So rev-vdW-DF2 missed our pass mark (0.2 eV and 25%, with differences under 50% off and 85% right in sign). RPBE met it. Trends between faces are barely tested. No measured case had a halogen, a precursor or a large ligand, or was on Mo or a silicide.", "In all 26 whole reactions that were checked against tabulated enthalpies (of metal halides, carbonyls and RuO₄), all four methods put the way from the gaseous precursor to the film too far uphill, by a mean 1.6 to 1.9 eV a molecule (47% to 57% of the mean size). Their spread doesn't show this error, and how it's shared among the steps is unknown.", "That check is of clean faces. Among spectators only two values were checked, water's binding among O on Ru and CO's barrier to burning among O on Rh (with 0.44 of a layer, against the measured 0.5), and the mean absolute error was 0.18 eV (20% of the mean size) in rev-vdW-DF2, 0.33 (37%) in r²SCAN+rVV10, 0.18 (21%) in optB88-vdW and 0.27 (30%) in RPBE. These are too few for a pass.", "A lower arrangement may exist. A fragment that is no step's reactant has seldom had such a start.", "Of 161 random states and tops on covered faces, a search twice as long from another seed found one lower by over 0.1 eV for 29 (18%), by 1.12 eV at most, and only a higher one for 25. It found one for 1 of the 2 that had none.", "In 14 random cases with no spin in the narrower cells, VASP's r²SCAN+rVV10 gave the saddles' heights over their two ends within 0.008 eV of this program's on average (1.0% of their mean size), and 0.04 eV at worst."], "outcome": "The top is a saddle that was converged on DFT's forces, with a negative curvature along its mode. DFT relaxations from its two sides gave the structures before and after it. Those could stop at 0.05 eV/Å, so either may be a shelf and no true minimum.", "top_above_the_reactants_eV": {"covered": {"rev-vdW-DF2": 0.93, "r²SCAN+rVV10": 0.91, "optB88-vdW": 1.15, "RPBE": 1.8, "range": "0.89 eV, 74% of their mean size (0.24 eV without RPBE)"}}, "top_above_the_free_molecule_eV": {"covered": {"rev-vdW-DF2": -1.11, "r²SCAN+rVV10": -1.47, "optB88-vdW": -1.01, "RPBE": 2.45, "range": "3.92 eV, 260% of their mean size (0.46 eV without RPBE)", "signs": "differ, but only by RPBE's"}}, "entrance": {"about": "A rough estimate of what it costs to get through the layer. PET-MAD pressed the molecule through the layer onto the slab and lifted it off in several ways, and DFT relaxed only the highest point of the lowest one or two, with the height of its centre held and springs that keep its bonds from stretching far, which can raise it. A point whose layer then moved by over 0.8 Å is passed over, so the easiest way in may be lower. It lay 2.1 Å from the slab. That is no saddle, it includes any rearranging of the layer, and the factor has no entropy. In rev-vdW-DF2 it takes 3.2 eV/Å to hold it there, so it's on a steep slope, and the top lies elsewhere.", "above_the_free_molecule_eV": {"rev-vdW-DF2": 0.75, "r²SCAN+rVV10": 0.24, "optB88-vdW": 0.72, "RPBE": 3.64, "range": "3.40 eV, 254% of their mean size (0.51 eV without RPBE)", "signs": "agree"}, "°C": [200, 300, 400], "log10_Boltzmann_factor": {"rev-vdW-DF2": [-7.9, -6.6, -5.6], "r²SCAN+rVV10": [-2.5, -2.1, -1.8], "optB88-vdW": [-7.7, -6.4, -5.4], "RPBE": [-38.7, -32.0, -27.2], "range": [36.2, 29.9, 25.4], "range_without_RPBE": [5.4, 4.5, 3.8]}}, "rates": {"about": "By transition-state theory, at kT/h over the highest in free energy of the top and the two sides, with no tunnelling, diffusion or count of equivalent paths. Where two fragments meet, a constant is per site, and is to be multiplied by both coverages. The adsorbate's atoms vibrate harmonically on a rigid slab, with imaginary modes and those under 50 cm⁻¹ raised to that, which understates the entropy of what is loosely bound. They leave out the layer's own vibrations and the entropy of its arrangements. The products apart have no energy here, so no rise to them is counted.", "°C": [200, 300, 400], "forward": {"rev-vdW-DF2_zero_point_change_to_the_top_eV": -0.21, "rev-vdW-DF2_prefactor_over_the_top_at_300_°C_per_s": "2.2e+12", "log10_rate_constant_per_s": {"rev-vdW-DF2": [4.7, 6.1, 7.1], "r²SCAN+rVV10": [4.9, 6.2, 7.2], "optB88-vdW": [2.3, 4.1, 5.4], "RPBE": [-4.6, -1.6, 0.5], "range": [9.5, 7.8, 6.7], "range_without_RPBE": [2.6, 2.1, 1.8]}}, "from_the_gas": {"about": "Of an ideal gas that is trapped at every collision, and then either leaves or takes this step, on 15 sites a nm². It assumes a free way to where the path begins, which may be a ready hole in the layer, so the real chance may be orders of magnitude lower, as by the entrance's factor.", "collisions_per_site_and_s_at_10_Pa": [4700.0, 4300.0, 4000.0], "log10_chance_per_collision_if_the_way_in_is_free": {"rev-vdW-DF2": [0.0, 0.0, 0.0], "r²SCAN+rVV10": [0.0, 0.0, 0.0], "optB88-vdW": [0.0, 0.0, 0.0], "RPBE": [-30.0, -25.7, -22.7], "range": [30.0, 25.7, 22.7], "range_without_RPBE": [0.0, 0.0, 0.0]}}}, "in_rev-vdW-DF2": {"apart": {"Ru(EtCp)(dmpd)*": "Ru to 4 Ru; C to 1 Ru (×5); H to 1 Ru"}, "along_the_path": {"before": {"eV_against_the_top_on_the_structures_mesh": -0.79, "parting_C34–H35_Å": 1.12, "bonded": "Ru to 5 Ru; C to 1 Ru (×4); C to 2 Ru; H to 1 Ru"}, "top": {"eV_against_the_top_on_the_structures_mesh": 0.0, "parting_C34–H35_Å": 1.49, "bonded": "Ru to 5 Ru; C to 1 Ru (×4); C to 2 Ru; H to 1 Ru; H to 2 Ru"}, "after": {"eV_against_the_top_on_the_structures_mesh": -0.12, "parting_C34–H35_Å": 1.99, "bonded": "Ru to 5 Ru; C to 2 Ru (×3); C to 1 Ru (×2); H to 1 Ru; H to 2 Ru"}}, "at_the_top": {"bonds_to_the_slab_Å": {"Ru1–Ru(s)": [2.58, 2.71, 2.72, 2.79, 2.91], "C2–Ru(s)": [2.21], "C5–Ru(s)": [2.12], "C10–Ru(s)": [2.2], "C13–Ru(s)": [2.17, 2.41], "H14–Ru(s)": [1.87], "C34–Ru(s)": [2.08], "H35–Ru(s)": [1.85, 1.9]}, "own_bonds_Å": {"C2–C5": 1.44, "C5–C6": 1.51, "C5–C10": 1.49, "Ru1–C12": 2.19, "C10–C12": 1.5, "C12–C13": 1.5, "C13–H14": 1.17, "C12–C16": 1.54, "C20–C24": 1.54, "Ru1–C27": 2.41, "C24–C27": 1.5, "Ru1–C28": 2.53, "C27–C28": 1.42, "Ru1–C30": 2.43, "C28–C30": 1.41, "Ru1–C32": 2.21, "C30–C32": 1.42, "Ru1–C34": 2.15, "C27–C34": 1.45, "C32–C34": 1.46}, "bader_charge_e": -0.75, "bader_charges_e": {"Ru1": 0.4, "C2": -0.2, "C5": -0.11, "C6": 0.03, "C10": -0.13, "C12": -0.08, "C13": -0.23, "C16": 0.03, "C20": 0.03, "C24": 0.07, "C27": -0.07, "C28": -0.07, "C30": -0.1, "C32": -0.14, "C34": -0.27}, "work_function_eV": {"the_layer_alone": 3.76, "with_it": 3.35}, "wavenumbers_cm-1": "671i 56 66 68 101 107 110 129 153 162 171 177 185 196 200 225 230 245 260 287 313 332 344 367 381 391 417 454 471 483 539 568 573 619 631 649 700 746 751 769 773 796 813 816 854 891 892 904 939 957 959 988 998 1000 1011 1024 1037 1043 1044 1096 1113 1127 1175 1203 1206 1231 1266 1283 1298 1301 1329 1334 1340 1343 1355 1380 1381 1416 1423 1427 1432 1435 1439 1442 1446 1458 2223 2880 2891 2894 2925 2931 2935 2957 2962 2970 2970 3000 3007 3008 3009 3067 3116 3133 3149", "to_the_nearest_spectators_Å": ["H7–H(l) 2.15", "H33–N(l) 2.16", "H25–H(l) 2.24"], "structure_Å": "Ru1 0.00 0.00 1.02; C2 3.38 -3.78 1.74; H3 2.42 -4.29 1.61; H4 4.13 -4.40 2.23; C5 3.43 -2.37 2.03; C6 4.57 -1.88 2.91; H7 4.85 -0.84 2.66; H8 4.27 -1.91 3.97; H9 5.46 -2.50 2.78; C10 2.30 -1.43 1.82; H11 2.44 -0.60 2.53; C12 0.85 -1.83 1.87; C13 0.19 -2.75 0.89; H14 0.98 -3.59 0.66; H15 -0.61 -3.26 1.44; C16 0.47 -2.28 3.29; H17 0.84 -3.31 3.43; H18 -0.62 -2.29 3.45; H19 0.95 -1.66 4.06; C20 1.81 3.10 4.19; H21 1.59 3.86 3.43; H22 1.04 3.17 4.97; H23 2.79 3.33 4.65; C24 1.82 1.70 3.55; H25 2.62 1.65 2.80; H26 2.05 0.94 4.32; C27 0.50 1.39 2.92; C28 -0.50 0.53 3.44; H29 -0.37 -0.11 4.31; C30 -1.68 0.62 2.66; H31 -2.60 0.06 2.81; C32 -1.43 1.57 1.63; H33 -2.15 2.03 0.97; C34 -0.05 2.02 1.74; H35 0.08 3.40 1.20; Ru(s) 0.47 0.43 -1.63; Ru(s) -2.07 0.49 -0.97; Ru(s) -0.70 -1.83 -0.86; Ru(s) 1.11 2.37 0.05; Ru(s) 2.39 -0.11 0.06; Ru(s) 3.77 -2.53 -0.05; Ru(s) 0.45 -4.18 -1.04; Ru(s) -0.28 4.74 -0.10; H(l) 4.42 0.98 1.62; N(l) -4.26 2.41 0.74; H(l) 3.14 3.52 1.66"}}, "notes": ["On the clean face's lowest proposed path DFT found no saddle, as it only falls towards the products, so there is no top to compare.", "In RPBE the reactant lies above the free molecule at this structure, so barriers and rates from that state mean little there."], "run_times": ["a search for a fragment's layers with the learned potential PET-MAD (170 atoms): 4,888 s on 16 vCPUs (AMD EPYC).", "anneals by molecular dynamics, and relaxations with a learned potential, and not DFT (120 atoms): 128 s on one shared H100.", "relaxations with a learned potential, and not DFT (120 atoms): 1 s on one shared H100.", "rev-vdW-DF2 relaxation of a slab in our DFT code, 5 runs (120 atoms): 234 to 548 s each on 16 vCPUs (AMD EPYC, Intel Xeon).", "rev-vdW-DF2 single point on a slab in our DFT code, with a search for lower electronic states, 4 runs (120 to 155 atoms): 63 to 859 s each on 16 vCPUs (AMD EPYC).", "a search for a fragment's poses with the learned potential PET-MAD (135 atoms): 2,777 s on 16 vCPUs (AMD EPYC).", "a search for a step's saddles with the learned potential PET-MAD, 2 runs (135 to 155 atoms): 1,703 to 2,575 s each on 16 vCPUs (AMD EPYC, Intel Xeon).", "a search for a fragment's poses among spectators with the learned potential PET-MAD (155 atoms): 1,837 s on 16 vCPUs (AMD EPYC).", "rev-vdW-DF2 search for a saddle and its ends in our DFT code, with the learned potential PET-MAD choosing the steps (155 atoms): 3,512 s on 16 vCPUs (AMD EPYC).", "r²SCAN+rVV10 single point on a slab in our DFT code, with a search for lower electronic states, 2 runs (120 to 155 atoms): 257 to 568 s each on 16 vCPUs (AMD EPYC, Intel Xeon).", "optB88-vdW single point on a slab in our DFT code, with a search for lower electronic states, 2 runs (120 to 155 atoms): 94 to 309 s each on 16 vCPUs (AMD EPYC, Intel Xeon).", "RPBE single point on a slab in our DFT code, with a search for lower electronic states, 2 runs (120 to 155 atoms): 59 to 91 s each on 16 vCPUs (AMD EPYC, Intel Xeon).", "rev-vdW-DF2 force constants of an adsorbate by finite differences in our DFT code, 6 runs (155 atoms): 1,451 to 2,325 s each on 16 vCPUs (AMD EPYC, Intel Xeon)."]}